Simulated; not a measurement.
{"formula": "Tb3Au3Sb4", "space_group": "I-43d", "property": "infrared spectrum", "method": {"name": "r²SCAN, from the harmonic vibrations at Γ and the Born charges", "program": "our DFT code", "known_error": "In our tests of r²SCAN on 200 measured infrared and Raman lines of 41 crystals, half of the frequencies were within 1.6% and nine in ten within 7%, soft ones worst, but no intensity was compared with a measurement; none of those tests used our PAW files with 4f in the core."}, "notes": ["By symmetry, the optical modes are A1 + 4E, seen in Raman spectra alone; 8T2, seen in both Raman and infrared spectra; and 3A2 + 7T1, seen in neither.", "Only a few kinds of bond are examined in naming a mode's motion, so it may also stretch others.", "The lines are at their harmonic, transverse frequencies. Stability away from Γ wasn't calculated. Intensities are areas, averaged over directions and for a mole of the formula as it's written. A relative one has the largest as 100, and is null where symmetry forbids the line. Only the main shares of the kinetic energy are given.", "The values leave out spin–orbit coupling.", "The remaining notes are on the crystal's structure and ground state.", "Tb is calculated as trivalent, with its 4f electrons held in the core, so their moment and levels are left out. Its PAW file is pslibrary's, regenerated with an added f projector that was set by agreement with VASP.", "The ground state's values with spin–orbit coupling are our DFT code's without it, plus the changes that VASP finds in r²SCAN, since our DFT code can't add it with our PAW files that hold 4f electrons in the core."], "caution": "The crystal's structure or ground state is in some doubt; see the notes after the results.", "values": {"infrared_active_lines": 8, "strongest_line_cm-1": 110, "its_intensity_km_per_mol": 414, "total_intensity_km_per_mol": 1019, "highest_polar_longitudinal_frequency_cm-1": 165, "lines": [{"frequency_cm-1": 50, "symmetry": "T2", "relative_intensity": 15, "raman_active": true, "kinetic_energy": "Au 56%, Tb 34%"}, {"frequency_cm-1": 52, "symmetry": "T1", "relative_intensity": null, "raman_active": false, "kinetic_energy": "Au 64%, Tb 26%"}, {"frequency_cm-1": 59, "symmetry": "T2", "relative_intensity": 8, "raman_active": true, "kinetic_energy": "Au 62%, Sb 26%"}, {"frequency_cm-1": 62, "symmetry": "A2", "relative_intensity": null, "raman_active": false, "kinetic_energy": "Tb 55%, Sb 25%, Au 20%"}, {"frequency_cm-1": 69, "symmetry": "E", "relative_intensity": null, "raman_active": true, "kinetic_energy": "Au 48%, Tb 26%, Sb 25%"}, {"frequency_cm-1": 69, "symmetry": "T1", "relative_intensity": null, "raman_active": false, "kinetic_energy": "Au 79%, Sb 18%"}, {"frequency_cm-1": 74, "symmetry": "E", "relative_intensity": null, "raman_active": true, "kinetic_energy": "Tb 71%"}, {"frequency_cm-1": 91, "symmetry": "T1", "relative_intensity": null, "raman_active": false, "kinetic_energy": "Tb 67%, Sb 31%"}, {"frequency_cm-1": 93, "symmetry": "T2", "relative_intensity": 3, "raman_active": true, "kinetic_energy": "Tb 73%"}, {"frequency_cm-1": 96, "symmetry": "A1", "relative_intensity": null, "raman_active": true, "kinetic_energy": "Sb 100%"}, {"frequency_cm-1": 101, "symmetry": "T2", "relative_intensity": 47, "raman_active": true, "kinetic_energy": "Tb 47%, Sb 31%, Au 22%"}, {"frequency_cm-1": 104, "symmetry": "T1", "relative_intensity": null, "raman_active": false, "kinetic_energy": "Tb 58%, Sb 32%"}, {"frequency_cm-1": 110, "symmetry": "T2", "relative_intensity": 100, "raman_active": true, "kinetic_energy": "Tb 70%, Au 16%"}, {"frequency_cm-1": 112, "symmetry": "A2", "relative_intensity": null, "raman_active": false, "kinetic_energy": "Tb 44%, Sb 35%, Au 21%"}, {"frequency_cm-1": 119, "symmetry": "T1", "relative_intensity": null, "raman_active": false, "kinetic_energy": "Sb 50%, Tb 28%, Au 22%"}, {"frequency_cm-1": 120, "symmetry": "T2", "relative_intensity": 56, "raman_active": true, "kinetic_energy": "Sb 48%, Au 26%, Tb 26%"}, {"frequency_cm-1": 134, "symmetry": "A2", "relative_intensity": null, "raman_active": false, "kinetic_energy": "Au 60%, Sb 40%", "motion": "stretches Au–Sb"}, {"frequency_cm-1": 142, "symmetry": "T2", "relative_intensity": 0, "raman_active": true, "kinetic_energy": "Sb 70%, Au 26%", "motion": "stretches Au–Sb"}, {"frequency_cm-1": 143, "symmetry": "T1", "relative_intensity": null, "raman_active": false, "kinetic_energy": "Sb 77%, Tb 16%", "motion": "stretches Au–Sb"}, {"frequency_cm-1": 146, "symmetry": "E", "relative_intensity": null, "raman_active": true, "kinetic_energy": "Sb 98%", "motion": "stretches Au–Sb"}, {"frequency_cm-1": 150, "symmetry": "T1", "relative_intensity": null, "raman_active": false, "kinetic_energy": "Sb 82%, Au 16%", "motion": "stretches Au–Sb"}, {"frequency_cm-1": 164, "symmetry": "T2", "relative_intensity": 16, "raman_active": true, "kinetic_energy": "Sb 56%, Au 40%", "motion": "stretches Au–Sb"}, {"frequency_cm-1": 172, "symmetry": "E", "relative_intensity": null, "raman_active": true, "kinetic_energy": "Sb 63%, Au 37%", "motion": "stretches Au–Sb"}]}, "structure": {"cell": {"a": 9.904}, "sites": [["Tb", "12a", 0.375, 0, 0.25], ["Au", "12b", 0.875, 0, 0.25], ["Sb", "16c", 0.0871, 0.0871, 0.0871]], "relaxed_in": "r²SCAN", "starting_structure": "a calculated one from the Open Quantum Materials Database"}, "ground_state": {"method": "r²SCAN", "program": "our DFT code", "energy_above_hull_meV_per_atom": 0, "magnetic_order_without_4f_moments": "none"}, "notes_on_the_results": {"notes": ["The Born charges, as means over directions and each element's atoms, are 3.31 for Tb, −0.92 for Au and −1.79 for Sb. A line's dipole needn't follow from the mean Born charges, since their principal values run from 2.75 to 4.44 for Tb and from −2.30 to −1.54 for Sb. A flat surface's strongest phonon polariton, at which the permittivity is −1, lies at 125 cm⁻¹.", "The remaining notes are on the crystal's structure and ground state.", "Without spin–orbit coupling, a narrow gap in r²SCAN of a compound of Sb, Te, Hg or Tl can be too wide as well as too narrow."]}, "run_times": {"this_property": ["Our DFT code, r²SCAN DFPT Γ-point phonons, permittivity and Born charges with their ground state (20 atoms, 4×4×4 k-mesh, 8×8×8 k-mesh for the field's response in a reduced basis): 17 min on 16 vCPUs (Intel Xeon)."]}}